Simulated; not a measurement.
{"formula": "ScMg3Zr3", "space_group": "P6_3/m", "property": "relaxed structure and formation energy", "method": {"name": "r²SCAN", "program": "dft", "known_error": "On alloys and other crystals with few anions or none in our tests, it missed measured formation enthalpies by 0.05 eV per atom and volumes by 1.5% on average. Its competing phases and elements may have used any of our builds. Put on one zero, their energies agreed within 0.13 meV per atom in nine of ten, but about one magnetic run in fifty ended in another state."}, "notes": ["A learned potential took the relaxation's first steps, and DFT finished it. No distortion of lower symmetry was looked for, except any that an order of spins or orbitals brings, so the crystal may be unstable against one.", "The hull is built from a list of measured and predicted phases of these elements, in the same method. Most of those were relaxed by a learned potential and then loosely by DFT, which in a few left the potential's cell as it was.", "In our tests the cohesive energies of 22 transition metals missed by 0.4 eV per atom on average, and a compound carries its elements' errors in proportion.", "The states at the Fermi level are averaged over about 0.1 eV.", "The formation energy is relative to hcp Sc (ferromagnetic in r²SCAN, unlike the real metal; the moments lower that metal by about 40 meV per Sc atom), hcp Mg and ω-Zr (lower in r²SCAN than its usual form).", "Our list of phases has no other structure of this formula, so none was compared."], "values": {"formation_energy_eV_per_atom": 0.035, "energy_above_hull_meV_per_atom": 75, "cohesive_energy_eV_per_atom": 3.71, "band_gap_eV": 0.0, "states_at_fermi_level_per_eV_per_atom": 0.83, "unenhanced_sommerfeld_coefficient_mJ_per_K2_per_mol_of_atoms": 1.95, "density_g_per_cm3": 4.07, "volume_Å3_per_atom": 22.81, "magnetic_order": "none", "dimensions_of_bonding": 3, "is_polar": false, "nearest_neighbours_Å": {"Mg–Zr": 3.12, "Sc–Zr": 3.12}, "neighbours": {"Sc": "9 Zr (6 at 3.12 and 3 at 3.28 Å) and 3 Mg at 3.23 Å [anticuboctahedron]", "Mg": "5 Zr at 3.12 to 3.29 Å, 6 Mg (4 at 3.13 and 2 at 3.23 Å) and 1 Sc at 3.23 Å [anticuboctahedron]", "Zr": "3 Sc (2 at 3.12 and 1 at 3.28 Å), 5 Mg at 3.12 to 3.29 Å and 4 Zr (2 at 3.19 and 2 at 3.20 Å) [anticuboctahedron]"}, "lowest_mixture_of_other_formulas": [{"formula": "ScMg2Zr", "space_group": "P4mm", "share_of_atoms": 0.508, "formation_energy_eV_per_atom": -0.057, "structure_is_from": "Alexandria"}, {"formula": "MgZr", "space_group": "P4/nmm", "share_of_atoms": 0.349, "formation_energy_eV_per_atom": -0.023, "structure_is_from": "OQMD"}, {"formula": "ScZr8", "space_group": "P6/mmm", "share_of_atoms": 0.143, "formation_energy_eV_per_atom": -0.02, "structure_is_by_analogy": true}], "energy_above_that_mixture_meV_per_atom": 75}, "structure": {"cell": {"a": 8.56, "c": 5.033}, "sites": [["Sc", "2c", "1/3", "2/3", 0.25], ["Mg", "6h", 0.0483, 0.2382, 0.25], ["Zr", "6h", 0.475, 0.3739, 0.25]], "relaxed_in": "r²SCAN", "before_relaxation": {"source": "a calculated one from the Alexandria database", "space_group": "P6_3/m", "cell": {"a": 8.543, "c": 5.047}, "sites": [["Sc", "2c", "1/3", "2/3", 0.25], ["Mg", "6h", 0.048, 0.239, 0.25], ["Zr", "6h", 0.4765, 0.376, 0.25]]}}, "notes_on_the_results": {"notes": ["No lower state came from starting with parallel or opposed spins."]}, "run_times": {"relaxation_and_ground_state": ["The learned potential PET-MAD, first guess at the structure, which DFT may not use (14 atoms): 15 s on 4 vCPUs (AMD EPYC).", "r²SCAN single point, 10 runs (14 atoms): from 8 s (112 k-points, light settings) to 31 s (112 k-points, spin-polarised, light settings) on 4 vCPUs (AMD EPYC), summing to 3.3 min.", "r²SCAN single point, 7 runs: from 8 s (14 atoms, 360 k-points) to 34 s (28 atoms, 56 k-points, spin-polarised, light settings) on 16 vCPUs (AMD EPYC), summing to 2.0 min.", "r²SCAN relaxation (14 atoms, 200 k-points, 5 steps): 14 s on 16 vCPUs (AMD EPYC).", "r²SCAN single point with band energies (14 atoms, 200 k-points, bands at 108 k-points): 12 s on 16 vCPUs (AMD EPYC).", "Together these used 53 vCPU-minutes."]}}